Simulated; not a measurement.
{"formula": "Y12Co5In", "space_group": "Immm", "property": "electric field gradients and quadrupole couplings", "method": {"name": "r²SCAN", "program": "dft", "known_error": "In our tests on 74 crystals, none a known magnet or with a U, 83 quadrupole couplings lay typically 10% from the measured ones, but small ones can be far off, and in four salts with nearly degenerate d orbitals Fe's Mössbauer splittings were mostly 1.6 to 3 times too large."}, "notes": ["The gradients are for atoms at rest. Vzz is the tensor's principal value of largest size. A coupling is the size of eQVzz/h, for the isotope's tabulated quadrupole moment Q (Stone, IAEA, INDC(NDS)-0833, 2021). A site's number counts its element's sites in the structure's order.", "Spin–orbit coupling is left out, which can move the gradients at and beside In. In our tests it moved some heavy elements' by next to nothing, and Bi's in Bi₂Se₃ by over half.", "The gradients are those of the magnetic state, whose order, uneven filling of the orbitals or slight distortion can give a site a gradient or an asymmetry that the structure's symmetry forbids. Where it makes a site's atoms differ, the largest is given. An NQR line leaves out the hyperfine field of that order, which would split it.", "The remaining notes are on the crystal's structure and ground state.", "r²SCAN can give a metal moments that are too large, or that the real one lacks, and can choose the wrong order."], "caution": "Some of these results are doubtful; see the notes after them.", "values": {"sites": {"Y1": {"Vzz_1e21_V_per_m2": -2.55, "asymmetry": 0.82}, "Y2": {"Vzz_1e21_V_per_m2": 4.96, "asymmetry": 0.19}, "Y3": {"Vzz_1e21_V_per_m2": -4.89, "asymmetry": 0.23}, "Co1": {"Vzz_1e21_V_per_m2": -4.79, "asymmetry": 0.21, "isotope": "59Co", "quadrupole_coupling_size_MHz": 48.7, "highest_NQR_line_MHz": 10.4}, "Co2": {"Vzz_1e21_V_per_m2": -3.2, "asymmetry": 0.46, "isotope": "59Co", "quadrupole_coupling_size_MHz": 32.5, "highest_NQR_line_MHz": 6.8}, "Co3": {"Vzz_1e21_V_per_m2": 6.83, "asymmetry": 0.52, "isotope": "59Co", "quadrupole_coupling_size_MHz": 69.3, "highest_NQR_line_MHz": 14.4}, "In": {"Vzz_1e21_V_per_m2": 4.6, "asymmetry": 0.74, "Vzz_axis": "along a", "isotope": "115In", "quadrupole_coupling_size_MHz": 85.9, "highest_NQR_line_MHz": 13.7}}}, "structure": {"cell": {"a": 9.538, "b": 9.46, "c": 9.941}, "sites": [["Y", "8l", 0, 0.3012, 0.316], ["Y", "8m", 0.1956, 0, 0.2144], ["Y", "8n", 0.1831, 0.2878, 0], ["Co", "2a", 0, 0, 0], ["Co", "4e", 0.3826, 0, 0], ["Co", "4j", 0.5, 0, 0.3916], ["In", "2c", 0.5, 0.5, 0]], "relaxed_in": "r²SCAN", "starting_structure": "a calculated one from the Alexandria database"}, "ground_state": {"method": "r²SCAN", "program": "dft", "energy_above_hull_meV_per_atom": 0, "magnetic_order": "antiferromagnetic"}, "notes_on_the_results": {"notes": ["By Löwdin's projections, In's p orbital along the axis of Vzz holds 0.96 electrons, and the two across it 0.97 each on average. These counts move charge from anions to cations, so they compare only between sites with like neighbours, and to about 0.03 electron. In our tests an imbalance of under 0.2 electron followed the gradient poorly.", "At Y1, Y2, Y3, Co1, Co2 and Co3, a coarser mesh of k-points may change the gradient by up to a quarter, or by 0.04 × 10²¹ V/m² where it is small.", "Where the asymmetry is near 1, Vzz's sign and axis say little."]}, "run_times": {"this_property": ["r²SCAN single point with electric field gradients, 2 runs (36 atoms, spin-polarised): 4.0 min (54 k-points) and 7.0 min (108 k-points) on 16 vCPUs (AMD EPYC).", "r²SCAN single point (36 atoms, 96 k-points, spin-polarised): 5.8 min on 16 vCPUs (AMD EPYC).", "Together these used 4.5 vCPU-hours."]}}